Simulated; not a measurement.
{"conductor": "CoSi2 (fluorite)", "boundary": "Σ11 (113)[1-10] symmetric tilt boundary", "disorientation_deg": 50.5, "guest": "Ta in place of Si", "series": ["The resistance that guests add to the Σ11 (113)[1-10] symmetric tilt boundary of CoSi2 (fluorite)", "The resistance that Ta adds to conductors' grain boundaries"], "method": "Landauer transmission at zero bias between two semi-infinite perfect crystals, from plane-wave PAW DFT in our DFT code, in r²SCAN, PBEsol and LAK (the meta-GGA of Lebeda, Aschebrock and Kümmel), all on one structure. The junction's potential comes from a slab of 181 atoms, with about 15 Å or more of each crystal, k-points that span 38 Å or more, a Gaussian smearing of 0.1 eV and no search for lower electronic states. Each crystal's potential comes from a bulk run of its own. The plane waves fade out smoothly around 510 eV in r²SCAN, 390 eV in PBEsol and 570 eV in LAK. The conductance per area, G, is averaged over the electrons' energies at 300 K, with the atoms at rest, and is summed over 427 inequivalent k-points in r²SCAN, which the program refined. With G₁ and G₂ the perfect crystals' ballistic conductances, the specific resistance is 1/G − (1/G₁ + 1/G₂)/2, a formula that takes the arriving electrons' directions to be randomised. 1 fΩ m² is 10⁻¹⁵ Ω m². Those sizes and methods are of the cell with 2.13 guests per nm². The clean boundary has the same cutoffs, in its own repeat.", "structure_found_by": "The clean boundary is flat, ordered and at 0 K. 2,272 trials on interatomic potentials, ranked by the learned potential PET-MAD, proposed its forms, at the crystal's own composition. r²SCAN relaxed the best in a periodic bicrystal, whose boundaries are about 12 Å apart, and this is the lowest that ended soundly, or the simplest that ties with it. It was then set between two perfect crystals at r²SCAN's lattice, which were held at the offset of that bicrystal's grains, and r²SCAN relaxed the 18 Å between them again, in a slab with about 7 Å or more of each. At 1.07 guests per nm², a learned potential proposed the guest's sites, r²SCAN relaxed 10 of them, and the lowest sound one was taken. Each denser cell starts from that site in a smaller repeat, with no new search, so it needn't be the lowest form at its coverage, and whether it would form wasn't calculated. Every cell was relaxed as a bicrystal with guests at one of its two boundaries, whose grains could part and slide, and then between perfect crystals as the clean one was. The guests are an ordered array, and not a random one. The dilute guest had no moment over 0.1 μB, so no cell has spin.", "tests": "On 15 ordered grain boundaries in 11 conductors, 25 Å of each crystal in the slab changed the resistance by at most 0.5%. Relaxing a region about 10 Å thicker around each of those boundaries changed its resistance by at most 2%. As a second code, SIESTA with TBtrans repeated 200 of our smaller ordered boundaries in PBEsol, on the same structures and by the same formula. Of those, 95 had a guest, and 183 were drawn at random. It gave no result on 2 more. Our DFT code's whole resistance differed from SIESTA's by a median 1.3%, and by at most 20%. In seven null tests, in which the guest was the host's own atom in a shaken supercell, the resistance came within 1.5% of the clean boundary's, and our margin for a real change is twice that. Without the refined run, what the guests add in the main method moved by a median 0.2% of the clean boundary's resistance, and by at most 3%, in 51 cells of 19 cases. A null test at copper's coherent twin was then 3.6% off, so without that run the margin is 7% at a boundary that reflects under a tenth.", "lab_check": "We found no usable measurement of what a known amount of an impurity adds to a boundary's resistance. On elemental metals' clean boundaries this method missed its lab check, as in earlier studies, since real polycrystals resisted up to several times as much.", "the_dilute_site": {"about": "In r²SCAN, PBEsol and RPBE, on r²SCAN's structures, scaled to each method's lattice, at a fixed length and at 0 K. A negative energy favours the boundary over the guest's lowest such site in the bulk. In 20 tests, twice the area moved such an energy by about 0.04 eV on average (3 to 6% of the mean size), and by 0.2 eV at most. The lab check above isn't of these energies.", "sort": "in place of Si", "distance_from_the_boundary's_plane_A": 2.21, "segregation_energy_eV": {"r²SCAN": -0.59, "PBEsol": -0.52, "RPBE": -0.49}}, "by_coverage": [{"guests_per_nm2": 1.07, "guests'_spacing_along_their_rows_and_between_those_A": [8.4, 11.1], "doubts": ["Some of these results are doubtful; see the notes after them."], "results": {"r²SCAN": {"specific_resistance_fOhm_m2": 2.48, "conductance_per_fOhm_m2": 0.2686, "perfect_crystal's_ballistic_conductance_per_fOhm_m2": 0.802, "percent_of_channels_reflected": 66.5, "program's_estimate_of_the_k_sum's_error_in_the_conductance_percent": 0.7}, "PBEsol": {"specific_resistance_fOhm_m2": 2.34, "conductance_per_fOhm_m2": 0.2796, "perfect_crystal's_ballistic_conductance_per_fOhm_m2": 0.811, "percent_of_channels_reflected": 65.5, "program's_estimate_of_the_k_sum's_error_in_the_conductance_percent": 0.6}, "LAK": {"specific_resistance_fOhm_m2": 2.57, "conductance_per_fOhm_m2": 0.261, "perfect_crystal's_ballistic_conductance_per_fOhm_m2": 0.795, "percent_of_channels_reflected": 67.1, "program's_estimate_of_the_k_sum's_error_in_the_conductance_percent": 0.7}}, "clean_boundary's_specific_resistance_fOhm_m2": {"r²SCAN": 1.99, "PBEsol": 1.87, "LAK": 2.06}, "added_resistance_fOhm_m2": {"r²SCAN": 0.49, "PBEsol": 0.47, "LAK": 0.51}, "added_as_percent_of_the_clean": {"r²SCAN": 25, "PBEsol": 25, "LAK": 25}, "agreement": "All 3 methods with a value have it raise the resistance, by 25%.", "in_r²SCAN": {"guest's_neighbours_within_1.25_times_its_shortest_bonds_A": {"Co": [2.38, 2.4, 2.42, 2.57], "Si": [2.62, 2.66, 2.68, 2.76, 2.76, 2.78]}, "widening_over_the_clean_boundary_A": 0.04, "grains'_slide_from_the_start_A": 0.02, "largest_change_in_a_distance_under_3.5_A_from_the_start_A": 0.02, "guest's_Bader_charge_e": "left out, as the program doubted its basins"}, "notes_on_the_results": {"doubts": ["In r²SCAN and PBEsol and LAK this cell or the clean one lacks the second, refined self-consistent run, so their difference is less sure."]}}, {"guests_per_nm2": 2.13, "guests'_spacing_along_their_rows_and_between_those_A": [6.5, 7.2], "doubts": ["Some of these results are doubtful; see the notes after them."], "results": {"r²SCAN": {"specific_resistance_fOhm_m2": 3.28, "conductance_per_fOhm_m2": 0.2209, "perfect_crystal's_ballistic_conductance_per_fOhm_m2": 0.802, "percent_of_channels_reflected": 72.5, "program's_estimate_of_the_k_sum's_error_in_the_conductance_percent": 0.7}, "PBEsol": {"specific_resistance_fOhm_m2": 3.11, "conductance_per_fOhm_m2": 0.2303, "perfect_crystal's_ballistic_conductance_per_fOhm_m2": 0.81, "percent_of_channels_reflected": 71.6, "program's_estimate_of_the_k_sum's_error_in_the_conductance_percent": 0.7}, "LAK": {"specific_resistance_fOhm_m2": 3.39, "conductance_per_fOhm_m2": 0.2151, "perfect_crystal's_ballistic_conductance_per_fOhm_m2": 0.796, "percent_of_channels_reflected": 73.0, "program's_estimate_of_the_k_sum's_error_in_the_conductance_percent": 0.7}}, "clean_boundary's_specific_resistance_fOhm_m2": {"r²SCAN": 1.99, "PBEsol": 1.87, "LAK": 2.06}, "added_resistance_fOhm_m2": {"r²SCAN": 1.3, "PBEsol": 1.24, "LAK": 1.33}, "added_as_percent_of_the_clean": {"r²SCAN": 65, "PBEsol": 66, "LAK": 64}, "agreement": "All 3 methods with a value have it raise the resistance, by 64% to 66%.", "in_r²SCAN": {"guest's_neighbours_within_1.25_times_its_shortest_bonds_A": {"Co": [2.37, 2.39, 2.41, 2.58], "Si": [2.63, 2.66, 2.67, 2.76, 2.76, 2.8]}, "widening_over_the_clean_boundary_A": 0.08, "grains'_slide_from_the_start_A": 0.08, "largest_change_in_a_distance_under_3.5_A_from_the_start_A": 0.14, "guest's_Bader_charge_e": "left out, as the program doubted its basins"}, "notes_on_the_results": {"doubts": ["In r²SCAN and PBEsol and LAK this cell or the clean one lacks the second, refined self-consistent run, so their difference is less sure."]}}], "the_boundary": {"about": "In r²SCAN, for the clean boundary in the periodic bicrystal. A bond joins unlike atoms within 2.88 Å. An atom is disturbed if its neighbours lie, as a root mean square, over a tenth of the shortest bond from their places in either grain.", "lattice_constants_A": [5.316, 5.316, 5.316], "energy_J_m2": 1.024, "excess_volume_A3_per_A2": 0.06, "repeat's_area_A2": 46.9, "the_boundary's_plane_is": "no mirror or glide plane", "disturbed_atoms_per_nm2": 44.8, "net_bonds_missing_per_nm2": -2.1, "shortest_distances_A": {"bicrystal": {"Co–Co": 2.54, "Co–Si": 2.19, "Si–Si": 2.24}, "bulk": {"Co–Co": 3.76, "Co–Si": 2.3, "Si–Si": 2.66}}}, "structure_at_2.13_guests_per_nm2": {"guest's_place_among_the_atoms_between_counted_from_0": 43, "repeat_in_the_plane_A": [[7.5173, 0.0, 0.0], [1.8793, 6.233, 0.0]], "lower_crystal": {"fills_the_heights_below_A": 2.801, "vectors_A": [[-3.7587, 0.0, 0.0], [1.8793, -6.233, 0.0], [1.8793, -2.8332, 1.6027]], "atoms_A": [["Co", 1.877, 0.643, 0.397], ["Si", 1.877, 1.776, 2.4], ["Si", 1.877, 4.043, 6.407]]}, "atoms_between_A": [["Si", 3.757, 3.473, 3.205], ["Si", 7.515, 3.474, 3.206], ["Co", 7.513, 1.203, 3.597], ["Co", 3.759, 1.203, 3.598], ["Si", 5.638, 5.169, 4.011], ["Si", 1.876, 5.171, 4.008], ["Si", 5.637, 0.639, 4.797], ["Si", 1.877, 0.627, 4.774], ["Co", 3.756, 4.603, 5.222], ["Co", 7.517, 4.607, 5.223], ["Si", 7.508, 2.337, 5.593], ["Si", 3.764, 2.334, 5.599], ["Si", 1.877, 4.046, 6.427], ["Si", 5.637, 4.049, 6.431], ["Co", 1.874, 1.744, 6.764], ["Co", 5.639, 1.758, 6.808], ["Si", 3.749, 5.725, 7.225], ["Si", 7.524, 5.725, 7.226], ["Si", 3.749, 1.188, 7.979], ["Si", 7.522, 1.195, 7.989], ["Co", 5.636, 5.183, 8.486], ["Co", 1.877, 5.177, 8.5], ["Si", 1.88, 2.864, 8.694], ["Si", 5.637, 2.905, 8.759], ["Si", 3.835, 4.609, 9.682], ["Si", 7.445, 4.639, 9.685], ["Co", 3.728, 2.297, 10.021], ["Co", 7.549, 2.361, 10.028], ["Si", 7.504, 0.077, 10.48], ["Si", 5.645, 6.175, 10.574], ["Co", 1.882, 4.025, 10.772], ["Si", 5.644, 1.724, 10.967], ["Si", 1.879, 1.578, 11.009], ["Co", 7.596, 5.678, 11.975], ["Co", 3.704, 5.591, 12.01], ["Si", 3.669, 3.2, 12.084], ["Si", 7.639, 3.295, 12.156], ["Si", 5.658, 1.564, 13.207], ["Si", 1.866, 1.416, 13.283], ["Si", 5.733, 6.059, 13.445], ["Si", 9.316, 6.144, 13.59], ["Co", 3.763, 2.115, 14.162], ["Co", 7.521, 2.223, 14.169], ["Ta", 3.759, 4.514, 14.357], ["Si", 7.517, 4.473, 14.479], ["Si", 1.882, 2.792, 15.414], ["Si", 5.642, 2.797, 15.418], ["Co", 5.671, 5.095, 15.635], ["Co", 1.84, 5.102, 15.658], ["Si", 7.503, 1.122, 16.204], ["Si", 3.769, 1.098, 16.218], ["Si", 3.758, 5.658, 16.911], ["Si", 7.514, 5.672, 16.969], ["Co", 1.877, 1.692, 17.397], ["Co", 5.638, 1.711, 17.41], ["Si", 5.654, 3.998, 17.73], ["Si", 1.861, 3.988, 17.734], ["Si", 3.751, 2.28, 18.583], ["Si", 7.522, 2.28, 18.594], ["Co", 7.515, 4.548, 18.972], ["Co", 3.759, 4.549, 18.928], ["Si", 1.874, 0.575, 19.394], ["Si", 5.64, 0.574, 19.397], ["Si", 1.886, 5.112, 20.167], ["Si", 5.629, 5.114, 20.168], ["Co", 3.755, 1.147, 20.58], ["Co", 7.517, 1.142, 20.589], ["Si", 7.514, 3.415, 20.98], ["Si", 3.758, 3.422, 20.966]], "upper_crystal": {"fills_the_heights_above_A": 21.378, "vectors_A": [[3.7587, 0.0, 0.0], [-1.8793, 6.233, 0.0], [-1.8793, 2.8332, 1.6027]], "atoms_A": [["Co", 3.757, 5.687, 12.563], ["Si", 3.757, 4.554, 14.567], ["Si", 3.757, 2.287, 18.573]]}}, "run_times": ["r²SCAN relaxation between two leads, in our DFT code (121 atoms): 16 s on one H200.", "r²SCAN relaxation of a bicrystal and its third vector, in our DFT code, 2 runs (90 to 180 atoms): 36 to 80 s each on 32 vCPUs (AMD EPYC).", "r²SCAN relaxation of a bicrystal and its third vector, in our DFT code, 2 runs (90 to 180 atoms): 11 to 14 s each on one H200.", "r²SCAN relaxation between two leads, in our DFT code, 2 runs (121 to 242 atoms): 182 to 1,242 s each on 32 vCPUs (AMD EPYC, Intel Xeon).", "r²SCAN transmission in our DFT code (362 atoms): 378 s on one H100.", "PBEsol transmission in our DFT code (362 atoms): 302 s on one H100.", "LAK transmission in our DFT code (362 atoms): 429 s on one H100.", "r²SCAN transmission in our DFT code, 2 runs (181 atoms): 1,387 to 3,768 s each on 32 vCPUs (AMD EPYC, Intel Xeon).", "PBEsol transmission in our DFT code, 2 runs (181 atoms): 3,516 to 5,811 s each on 32 vCPUs (Intel Xeon).", "LAK transmission in our DFT code, 2 runs (181 atoms): 1,399 to 3,809 s each on 32 vCPUs (AMD EPYC)."]}